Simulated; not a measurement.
{"formula": "PbBrF", "space_group": "P4/nmm", "property": "the elastic constants, and the bulk, shear and Young's moduli", "method": {"name": "small strains, starting from the crystal as relaxed in BEEF-vdW", "program": "VASP 6.6.1", "run_in": "BEEF-vdW", "as_run": ["VASP strained the relaxed crystal, in BEEF-vdW."], "by_quantity": ["bulk modulus: BEEF-vdW, Hill's mean"], "in_general": "The cell is strained slightly along each independent direction, its atoms are relaxed, and the elastic constants are read from the stresses, in the ground state's own method and magnetic order. The moduli are Hill's means for a dense polycrystal at 0 K. They say how a perfect crystal gives at first, and nothing of when it yields or breaks. Our DFT code, VASP or ABINIT gives the forces and stresses, and our own scripts fit the constants to them. Outside our DFT code they also relax the atoms, and they correct VASP's stress for its cutoff."}, "notes": ["VASP strained the relaxed crystal, in BEEF-vdW."], "caution": "Some of these results are doubtful; see the notes after them.", "structure": {"origin_choice": 2, "cell": {"a": 4.19, "c": 8.664}, "sites": [["Pb", "2c", 0.25, 0.25, 0.1763], ["Br", "2c", 0.25, 0.25, 0.6683], ["F", "2a", 0.75, 0.25, 0]], "relaxed_in": "BEEF-vdW", "starting_structure": "a measured one from the Crystallography Open Database"}, "values": {"bulk_modulus_in_GPa": 18, "shear_modulus_in_GPa": 11, "Young's_modulus_in_GPa": 27}, "notes_on_the_results": {"notes": ["Elastic constants in GPa (atoms relaxed under strains of about 1%, x along a and y in the plane of a and b): C₁₁ = 58.7, C₁₂ = 23.4, C₁₃ = 12.8, C₃₃ = 11.0, C₄₄ = 9.3, C₆₆ = 20.5.", "A polycrystal, by Hill's mean: bulk modulus 18.0 GPa, shear modulus 10.8 GPa, Young's modulus 27.1 GPa, Poisson's ratio 0.25. The crystal is so anisotropic that the mean is only a rough guide, since Reuss's and Voigt's bounds put the bulk modulus between 10.9 and 25.1 GPa and the shear modulus between 8.6 and 13.1 GPa."]}, "run_times": {"this_calculation": ["The learned potential PET-OMat, finite-difference Hessian to precondition DFT's relaxation, 5 runs (6 atoms): 11 to 13 s each on 4 vCPUs (AMD EPYC), summing to 58 s.", "VASP, BEEF-vdW relaxation in a fixed cell for the elastic constants, 5 runs (6 atoms, 128 k-points): from 44 s (2 steps) to 4.2 min (5 steps) on 16 vCPUs, summing to 14 min.", "Together these used 3.8 vCPU-hours."]}}